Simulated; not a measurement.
{"formula": "In2HfO5", "space_group": "Pnma", "property": "orbital make-up of the electronic states", "method": {"name": "r²SCAN, with Löwdin's projections of the states", "program": "our DFT code", "known_error": "In our tests on 61 crystals, our DFT code and VASP agreed within 0.05 eV on a centre and 1 point on a share nine times in ten, but another choice of orbitals often changes a share by 10 to 60% of itself, and typically moves a centre by 0.1 eV, or by 0.3 for an early metal's d and 0.7 for a metal's p."}, "notes": ["Our DFT code projects the states on free atoms' orbitals, made orthogonal by Löwdin's method, and our own script averages over energy, so counts and shares are approximate.", "A shell's centre is the mean energy of the middle 80% of its filled states, over all its element's atoms, and its marks are the means around their 10% and 90% points. Its count includes its share of the bonds, so a formally empty shell has one too.", "What a shell has below the lowest energy that is counted, as in the 2s bands of N, O and F, is left out, so its count can be short.", "Energies are from the valence-band top, and states are counted down to −12 eV, or −17 for In 5s. A shell may have gaps between its marks, so its centre is a mean and needn't be a level. Weight in a distant band can pull a mark far out, and the centre too.", "The shares of the highest filled and the lowest empty state are means over any states that are degenerate with them. Those within 0.3 eV can differ, since a flatter band nearby can outweigh that state.", "The rest of the states lies in shells that aren't named, such as most elements' outer s, or in no orbital, as between the atoms. At the lowest empty state it is so large that the named shells are a poor description. Most metals' empty p shells aren't projected on, so their neighbours' counts and shares take in part of that weight.", "These states are calculated without spin–orbit coupling, which would split Hf 5d and In 5p.", "The remaining notes are on the crystal's structure and ground state.", "The gap of an oxide of Zn, Cd, In or tetravalent Sn in r²SCAN is often half the real one."], "values": {"filled_shells": {"In 5s": {"electrons_per_atom": 0.6, "centre_eV": -4.33, "lower_mark_eV": -5.0, "upper_mark_eV": -2.7}, "In 5p": {"electrons_per_atom": 0.7, "centre_eV": -2.64, "lower_mark_eV": -4.0, "upper_mark_eV": -1.1}, "Hf 5d": {"electrons_per_atom": 1.7, "centre_eV": -3.11, "lower_mark_eV": -4.7, "upper_mark_eV": -1.1}, "O 2p": {"electrons_per_atom": 4.9, "centre_eV": -1.89, "lower_mark_eV": -4.3, "upper_mark_eV": -0.3}}, "shares_within_0.3_eV_of_the_valence_band_top_percent": {"O 2p": 95, "Hf 5d": 1, "the rest": 3}, "shares_within_0.3_eV_of_the_conduction_band_bottom_percent": {"In 5s": 46, "O 2p": 12, "In 5p": 3, "Hf 5d": 1, "the rest": 38}, "shares_of_the_highest_filled_state_percent": {"O 2p": 96, "In 5p": 1, "the rest": 3}, "shares_of_the_lowest_empty_state_percent": {"In 5s": 49, "O 2p": 7, "In 5p": 1, "Hf 5d": 1, "the rest": 42}}, "structure": {"cell": {"a": 7.367, "b": 3.629, "c": 15.323}, "sites": [["In", "4c", 0.0967, 0.25, 0.0859], ["In", "4c", 0.1698, 0.25, 0.7408], ["Hf", "4c", 0.1123, 0.25, 0.4231], ["O", "4c", 0.2643, 0.25, 0.3173], ["O", "4c", 0.3576, 0.25, 0.5012], ["O", "4c", 0.3711, 0.25, 0.15], ["O", "4c", 0.408, 0.25, 0.9668], ["O", "4c", 0.4316, 0.25, 0.6787]], "relaxed_in": "r²SCAN", "starting_structure": "a calculated one from the Alexandria database"}, "ground_state": {"method": "r²SCAN", "program": "our DFT code", "energy_above_hull_meV_per_atom": 109, "magnetic_order": "none"}, "run_times": {"this_property": ["Our DFT code, r²SCAN single point with density of states (32 atoms, 84 k-points, 480-point k-mesh for the density of states): 93 s on 16 vCPUs (AMD EPYC)."]}}